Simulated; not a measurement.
{"formula": "CaB4O7", "space_group": "P2_1/c", "property": "relaxed structure and ground state", "method": {"name": "optB88-vdW", "program": "VASP 6.6.1", "in_general": "The crystal is relaxed with density functional theory in VASP, a plane-wave PAW code, using optB88-vdW, a nonlocal van der Waals functional, with spin. DFT starts from a learned potential's guess (PET-MAD or PET-OMat) where that lies near the starting structure, and from the starting structure too where the guess goes far. A few collinear magnetic orders are tried wherever a moment survives, and the relaxation keeps the starting symmetry unless such an order lowers it. All this is at 0 K, for perfectly ordered crystals, without zero-point energy, spin–orbit coupling or a Hubbard U. VASP gives the energies, forces and stresses, and our own optimiser moves the atoms and the cell, with the stress corrected for the finite cutoff."}, "structure": {"cell": {"a": 7.798, "b": 9.907, "c": 14.446, "beta": 121.59}, "sites": [["Ca", "4e", 0.0152, 0.1184, 0.3468], ["Ca", "4e", 0.3633, 0.0812, 0.0667], ["B", "4e", 0.0829, 0.5677, 0.6801], ["B", "4e", 0.1227, 0.709, 0.5483], ["B", "4e", 0.2239, 0.1065, 0.8023], ["B", "4e", 0.228, 0.1804, 0.2102], ["B", "4e", 0.2752, 0.6717, 0.8665], ["B", "4e", 0.2914, 0.585, 0.0341], ["B", "4e", 0.3069, 0.1063, 0.6549], ["B", "4e", 0.436, 0.7065, 0.5402], ["O", "4e", 0.0127, 0.1472, 0.928], ["O", "4e", 0.0712, 0.0225, 0.8014], ["O", "4e", 0.1195, 0.6524, 0.0414], ["O", "4e", 0.1512, 0.2506, 0.2624], ["O", "4e", 0.2005, 0.0485, 0.1781], ["O", "4e", 0.219, 0.5753, 0.9147], ["O", "4e", 0.2187, 0.6695, 0.7592], ["O", "4e", 0.2571, 0.6357, 0.5365], ["O", "4e", 0.2734, 0.0349, 0.7257], ["O", "4e", 0.3136, 0.0545, 0.5703], ["O", "4e", 0.324, 0.2469, 0.666], ["O", "4e", 0.3861, 0.7184, 0.4256], ["O", "4e", 0.3997, 0.1087, 0.9117], ["O", "4e", 0.4693, 0.6652, 0.0918]], "relaxed_in": "optB88-vdW", "starting_structure": "a measured one from the Crystallography Open Database", "before_relaxation": {"space_group": "P2_1/c", "cell": {"a": 7.85, "b": 9.95, "c": 14.381, "beta": 120.96}, "sites": [["Ca", "4e", 0.0176, 0.1179, 0.3476], ["Ca", "4e", 0.3633, 0.0809, 0.0667], ["B", "4e", 0.083, 0.568, 0.681], ["B", "4e", 0.131, 0.709, 0.551], ["B", "4e", 0.221, 0.108, 0.802], ["B", "4e", 0.224, 0.18, 0.208], ["B", "4e", 0.278, 0.673, 0.869], ["B", "4e", 0.29, 0.586, 0.035], ["B", "4e", 0.303, 0.106, 0.654], ["B", "4e", 0.436, 0.707, 0.541], ["O", "4e", 0.008, 0.147, 0.926], ["O", "4e", 0.069, 0.025, 0.802], ["O", "4e", 0.121, 0.654, 0.044], ["O", "4e", 0.149, 0.25, 0.261], ["O", "4e", 0.197, 0.049, 0.178], ["O", "4e", 0.219, 0.577, 0.916], ["O", "4e", 0.221, 0.668, 0.761], ["O", "4e", 0.259, 0.637, 0.538], ["O", "4e", 0.272, 0.037, 0.725], ["O", "4e", 0.31, 0.054, 0.57], ["O", "4e", 0.317, 0.248, 0.663], ["O", "4e", 0.386, 0.719, 0.426], ["O", "4e", 0.397, 0.11, 0.912], ["O", "4e", 0.471, 0.665, 0.093]]}}, "values": {"volume_Å3_per_atom": 9.9, "density_g_per_cm3": 2.73, "formation_energy_eV_per_atom": -2.821, "band_gap_eV": 5.77, "least_direct_gap_eV": 5.77, "magnetic_order": "none"}, "measured": ["The calculation began from the structure of COD 1531019 (Zayakina and Brovkin, Kristallografiya, 1977)."], "notes_on_the_results": {"notes": ["Relaxed CaB₄O₇: space group P2_1/c, 96 atoms in the primitive cell, 9.90 Å³ per atom, 2.73 g/cm³", "Neighbours: Ca1 has 8 O at 2.34 to 2.89 Å. Ca2 has 8 O (7 at 2.26 to 2.54 and 1 at 3.07 Å) [1 more O at 3.33 Å]. B1, B3, B6 and B8 have 4 O at 1.43 to 1.55 Å. B2, B4, B5 and B7 have 3 O at 1.35 to 1.41 Å. O1 and O13 have 2 B at 1.41 to 1.55 Å (116 to 128° apart) and 2 Ca at 2.41 to 2.61 Å. O2, O4, O5, O6, O11 and O12 have 2 B at 1.37 to 1.52 Å (118 to 136° apart) and 1 Ca at 2.33 to 2.54 Å. O3 and O8 have 2 B (1 at 1.36 to 1.38 and 1 at 1.54 to 1.55 Å) (117 to 120° apart) and 1 Ca at 2.26 to 2.37 Å. O7 and O10 have 2 B at 1.35 to 1.48 Å (124 to 129° apart) and 1 Ca at 2.68 to 2.89 Å. O9 has 2 B at 1.38 and 1.52 Å (121° apart) and 2 Ca at 2.45 and 3.07 Å. O14 has 2 B at 1.43 Å (110° apart). The shortest Ca–B distance is 2.84 Å and Ca–Ca 3.89 Å.", "Formation energy: −2.821 eV per atom, from fcc Ca (space group Fm-3m), α-rhombohedral B (space group R-3m) and O₂ molecules.", "Magnetism: no moments survive from a start with parallel spins.", "Band gap (optB88-vdW): 5.77 eV, direct, at Γ."]}, "run_times": {"this_calculation": ["The learned potential PET-MAD, first guess at the structure, which DFT may not use (96 atoms): 63 s on 4 vCPUs (AMD EPYC).", "VASP, optB88-vdW single point, 2 runs (96 atoms): 8.9 min (6 k-points, spin-polarised, light settings) and 28 min (24 k-points) on 32 vCPUs.", "The learned potential PET-OMat, finite-difference Hessian to precondition DFT's relaxation (96 atoms): 72 s on 4 vCPUs (AMD EPYC).", "VASP, optB88-vdW relaxation (96 atoms, 6 k-points, 5 steps): 41 min on 32 vCPUs (AMD EPYC).", "VASP, optB88-vdW single point with band energies (96 atoms, 12 k-points, bands at 70 k-points): 51 min on 32 vCPUs (AMD EPYC).", "Together these used 69 vCPU-hours."]}}